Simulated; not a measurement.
{"formula": "FeC6H2O4N2·2H2O", "space_group": "P-1", "property": "magnetic ordering temperature, exchange couplings and magnons", "method": {"name": "r²SCAN+rVV10 fit to collinear orders' energies, with a classical Monte Carlo", "program": "The DFT code and UppASD 6.0.2", "known_error": "On insulators in our tests, it came within a quarter of the measured ordering temperature for 8 of 17, and was mostly too high."}, "notes": ["The couplings are from the energies of collinear orders, with the relaxed crystal held. 14 runs were made, in cells of up to 42 atoms. The k-meshes have 48 to 60 points.", "They are fitted to E = −Σ J e·e over pairs of unit vectors, so a positive J favours parallel spins. There are 7 couplings, out to 8.6 Å, which take in those of longer bonds. They have as many terms as there are energies, so nothing tests the fit.", "The magnons are from linear spin-wave theory without anisotropy.", "The Curie–Weiss temperature is much rougher than an ordering temperature, and can have the wrong sign where couplings compete.", "A coupling's neighbours are the number of such pairs that an atom of its first site has, on average.", "With the same couplings, quantum spins S would have mean-field and Curie–Weiss temperatures (S + 1)/S times as large as these classical ones.", "For Cr, Mn, Fe and Ni, r²SCAN's couplings are about 1.2 to 2.2 times too strong (judging by Alaei et al., arXiv:2504.15764). Classical spins order too low, which partly hides that in the temperature.", "The remaining notes are on the crystal's structure and ground state.", "Without a U, the gap in r²SCAN+rVV10 of a compound with moments on an open d shell can be several times too narrow.", "r²SCAN+rVV10 can choose the wrong magnetic order, or give one to a crystal that really has none."], "structure": {"cell": {"a": 4.98, "b": 6.353, "c": 6.96, "alpha": 99.25, "beta": 103.41, "gamma": 111.9}, "sites": [["Fe", "1a", 0, 0, 0], ["C", "2i", 0.0964, 0.875, 0.3841], ["C", "2i", 0.1072, 0.8574, 0.5809], ["C", "2i", 0.2172, 0.7448, 0.2549], ["O", "2i", 0.1936, 0.7762, 0.0751], ["O", "2i", 0.3356, 0.6231, 0.328], ["O", "2i", 0.4326, 0.2899, 0.125], ["N", "2i", 0.0126, 0.9833, 0.6994], ["H", "2i", 0.2004, 0.7451, 0.6443], ["H", "2i", 0.4207, 0.6856, 0.9508], ["H", "2i", 0.4298, 0.4375, 0.1955]], "relaxed_in": "r²SCAN+rVV10", "starting_structure": "a measured one from the Crystallography Open Database"}, "values": {"neel_temperature_K": 24, "mean_field_temperature_K": 51, "curie_weiss_temperature_K": -43, "model_keeps_the_order": true, "magnon_bandwidth_meV": 7.0, "fastest_magnon_speed_km_per_s": 6.3, "slowest_magnon_speed_km_per_s": 1.2, "mean_spins_with_what_they_induce_μB": {"Fe": 4.0}, "chief_couplings": [{"pair": "Fe–Fe", "distance_Å": 4.98, "neighbours": 2, "spins": "opposed", "J_meV": -0.54}, {"pair": "Fe–Fe", "distance_Å": 6.35, "neighbours": 2, "spins": "opposed", "J_meV": 0.13}, {"pair": "Fe–Fe", "distance_Å": 6.45, "neighbours": 2, "spins": "parallel", "J_meV": 0.23}, {"pair": "Fe–Fe", "distance_Å": 6.96, "neighbours": 2, "spins": "opposed", "J_meV": -5.55}, {"pair": "Fe–Fe", "distance_Å": 7.56, "neighbours": 2, "spins": "parallel", "J_meV": 0.08}, {"pair": "Fe–Fe", "distance_Å": 7.73, "neighbours": 2, "spins": "opposed", "J_meV": -0.08}, {"pair": "Fe–Fe", "distance_Å": 8.64, "neighbours": 2, "spins": "parallel", "J_meV": 0.18}]}, "ground_state": {"method": "r²SCAN+rVV10", "program": "dft", "energy_above_hull_meV_per_atom": 147, "magnetic_order": "antiferromagnetic"}, "notes_on_the_results": {"notes": ["All of one atom's couplings add up to: Fe +13.1 meV. In such a sum each counts as positive where it favours this order. In the model, parallel spins lie 12 meV per spin above this order, with the structure held.", "In the model this order is stable against every small turn, so no spiral, canting or other order lies lower.", "The remaining notes are on the crystal's structure and ground state.", "Its volume ends 8% smaller than in the measured structure from which it began. The calculation leaves out thermal and zero-point expansion."]}, "run_times": {"this_property": ["r²SCAN+rVV10 single point, 14 runs (42 atoms, spin-polarised): from 17 s (48 k-points) to 28 s (60 k-points) on 16 vCPUs (AMD EPYC), summing to 5.1 min.", "UppASD, classical Heisenberg Monte Carlo temperature scan with the model's ground state and spin waves (2 spins and 14 couplings per cell, supercells of some thousands of spins): 34 s on 16 vCPUs (AMD EPYC).", "Together these used 91 vCPU-minutes."]}}